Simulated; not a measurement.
{"formula": "Li2CO3", "space_group": "C2/c", "property": "large polarons", "method": {"name": "r²SCAN, by Fröhlich's model and Feynman's solution of it, from the band masses, the Born charges and the vibrations at Γ", "program": "dft", "known_error": "In our tests on six simple semiconductors and halides, the electrons' coupling lay within 20% of the value that follows from measurements in five (listed by Devreese, arXiv:cond-mat/0004497) and was half of it in CuCl (whose measured phonon we took from memory), and holes, edges of d or f bands and compounds of Pb, Bi or Po weren't tested."}, "notes": ["Masses are in electron masses, at the polar phonons' energy from each band edge, and α is the Fröhlich coupling. The model leaves out short-range forces, which can trap a carrier whatever its α.", "Here k is in the reciprocal vectors of the cell that is given.", "The remaining notes are on the crystal's structure and ground state.", "The gap in r²SCAN is typically 20 to 30% too narrow, by our tests."], "caution": "Some of these results are doubtful; see the notes after them.", "values": {"electron_frohlich_coupling": 4.83, "electron_polaron_binding_meV": 412, "electron_polaron_mass_m_e": null, "hole_frohlich_coupling": 9.9, "hole_polaron_binding_meV": null, "hole_polaron_mass_m_e": null, "mean_longitudinal_polar_phonon_meV": 78}, "structure": {"cell": {"a": 8.313, "b": 4.971, "c": 6.127, "beta": 114.12}, "sites": [["Li", "8f", 0.1971, 0.0523, 0.3368], ["C", "4e", 0, 0.5659, 0.25], ["O", "4e", 0, 0.8219, 0.25], ["O", "8f", 0.1467, 0.4352, 0.3135]], "relaxed_in": "r²SCAN", "starting_structure": "a measured one from the Crystallography Open Database"}, "ground_state": {"method": "r²SCAN", "program": "dft", "energy_above_hull_meV_per_atom": 0, "magnetic_order": "none"}, "notes_on_the_results": {"notes": ["ε∞ is 2.34 and ε₀ is 5.25, and 1/ε∞ − 1/ε₀, as a mean over directions, is 0.238. The longitudinal polar modes that screen most lie between 46 and 196 meV. One mean stands for them only roughly.", "Electrons, at a point near k = (0.18, 0, −0.06): the conductivity mass is 2.0, and α uses ⟨√m⟩² = 2.2. Summed over the polar modes, α is 4.83, and with a mean phonon of 79 meV the length √(ħ/2mω) is 4.7 Å. The polaron is bound by 412 meV, and its mass is 12. With the band's anisotropy, the coupling is taken to add to the polaron's mass as α = 5.80 would in a round band. By direction and band, the masses run from about 1.2 to 7.2 or more, so one mass stands for them only roughly. The polaron's mass counts as no value, since at so strong a coupling it rises steeply with any error in α, and the carrier may trap itself.", "Holes, at a point near k = (0, 0.68, 0): the conductivity mass is 6.1, and α uses ⟨√m⟩² = 8.3. Summed over the polar modes, α is 9.90, and with a mean phonon of 75 meV the length √(ħ/2mω) is 2.5 Å. The polaron is bound by 999 meV, and its mass is 2600. With the band's anisotropy, the coupling is taken to add to the polaron's mass as α = 13.12 would in a round band. By direction and band, the masses run from about 2.5 to 32 or more, so one mass stands for them only roughly. The polaron's binding and mass count as no value, since so strongly coupled a carrier may well trap itself and hop, which a large polaron's model doesn't describe.", "The remaining notes are on the crystal's structure and ground state.", "Learned potentials relaxed some other structures of this formula and put them higher, and DFT didn't calculate them, so one may still be lower."]}, "run_times": {"this_property": ["r²SCAN DFPT Γ-point phonons, permittivity and Born charges with their ground state (12 atoms, 72 k-points, further k-points of its own for the field's response): 9 s on 16 vCPUs (AMD EPYC).", "r²SCAN single point with band energies, 2 runs (12 atoms, 72 k-points, bands at 197 k-points): 7 to 11 s each on 16 vCPUs (Intel Xeon).", "r²SCAN single point with band energies, 2 runs (12 atoms, 72 k-points, bands at 1 k-point): 6 to 8 s each on 4 vCPUs (Intel Xeon).", "Together these used 8.1 vCPU-minutes."]}}